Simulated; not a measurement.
{"film": "amorphous In–Ga–Zn oxide (In:Ga:Zn = 4:1:1)", "defect": "one H in an oxygen vacancy", "method": "Plane-wave PAW DFT in VASP 6.6.1, with the potentials In_d, Ga_d_GW, Zn, O and H, at 450 eV, in a periodic amorphous cell of about 72 metal atoms, made self-consistent at the one k-point (¼, ¼, ¼). Each run begins with a rough one in PBEsol, which in a charged cell gives a BRMIX warning, as it starts from neutral atoms. Every run is a single point at a structure that r²SCAN relaxed in our DFT code, in a cell that a learned potential had quenched. A defect's structure is a minimum from a search about one site. It needn't be the lowest there, nor its charge the stable one. The cell has one defect for about 100 O, and a uniform background cancels any charge. Its O are matched to the perfect film's by the least movement, which also names any vacant site, and a distance from the defect is from the nearest of that site and its H. r²SCAN and LAK are meta-GGAs, and HSE06 is a screened hybrid. A quadrupole coupling, as NMR sees it, is C_Q = eQV_zz/h, where V_zz is the largest principal value in size of the electric field gradient at the nucleus, with the atoms at rest and no spin. η is that tensor's asymmetry, from 0 to 1, and near 1 the sign of C_Q means little. Q is 2.85783 for ²H, −25.58 for ¹⁷O, 772 for ¹¹⁵In, 107 for ⁷¹Ga and 122 for ⁶⁷Zn, in mb (Pyykkö, Mol. Phys. 116, 1328, 2018), the last good to 8%. The cores are frozen, so their polarisation is left out. The atoms described are any H, any hydroxyl's O, the nearest metal to any H on metal and, where electrons are trapped, the nearby metal or pair of metals whose spheres gain most s electrons in r²SCAN. Beside an H, those must also match the metals that hold the electrons in our DFT code. If that leaves no O or no metal, the most changed one is added, which is that within 4 Å whose 1s level the defect moves most, up or down. In, Ga and Zn count as bonded to O within 2.65, 2.35 and 2.5 Å, and to H within 2.45, 2.2 and 2.25, and H to O within 1.3.", "film's_making": "The film is modelled by 7 cubic, periodic and stoichiometric cells of 174 atoms, with no surface and no hydrogen of their own. A learned potential cooled each from a melt, at 10 K/ps from 1,900 to 700 K, at no pressure. 1 more of this film's cells was dropped for beginning to crystallise. r²SCAN relaxed the cells to zero pressure, though a cube keeps a shear stress of about 1 GPa, and aged them: it put a vacancy (neutral, and +2) or a proton at each O, or a hydride beside each metal atom, relaxed, undid that and relaxed again, and kept any form that was over 0.04 eV lower with no O–O or metal–metal bond. A wider search can still find lower ones. A sputtered or ALD film isn't made so, and its structure may differ.", "known_errors": "Against PySCF's r²SCAN with all electrons in 11 small molecules, the gradients at In, Ga and Zn were on average 10 to 12% too small with the usual potentials, and 2 to 4% with semicore ones, which free the next s and p shells. With either they were about 4% too small at O, and 3% too large at H. In four cells of amorphous InGaZnO₄, semicore potentials raised In's by 10%, Ga's by 9% and Zn's by 4%. No value here is corrected for that. In five defects' cells with the usual potentials, a cutoff of 600 eV or four k-points moved an element's in r²SCAN by under 1% on average. No larger cell was tried, and no second code has repeated a film.", "lab_check": "Against seven measured couplings of Zn, Ga and O in crystalline oxides and hydroxides, r²SCAN's median miss was 20%, which misses our bar of 15%, LAK's 20% and HSE06's 18%. r²SCAN's were 20 to 26% too small at three Ga, 43% at the one Zn, and up to 17% too large at three O. With semicore potentials, which we tried afterwards, its median miss was 18%. We found none at In or H, or in a film.", "series": "Quadrupole couplings: single H atoms in oxygen vacancies in amorphous In–Ga–Zn oxide (In:Ga:Zn = 4:1:1)", "cell": {"name": "cell 2, site 167", "atoms_with_no_defect": "In48 Ga12 Zn12 O102", "side_Å": 13.23, "film's_density_g/cm³": 6.37}, "charge": "+1", "hydrogen_is": "H on metal", "metals_about_the_vacant_site_in_the_perfect_film": "In2Ga", "atoms_within_4_Å_of_the_defect_or_described_below,_by_their_numbers_in_this_cell,_xyz_in_Å": "the vacant site: -0.03 0.21 0.69; H 173: 0.00 0.00 0.00; In 29: 1.29 1.31 -0.29; In 5: -1.47 -1.21 -0.07; O 134: -2.54 0.40 1.05; O 125: 0.89 -2.32 1.02; O 88: -0.71 2.80 1.00; Ga 56: -1.95 1.93 1.95; O 105: 2.76 0.68 1.37; O 155: 0.15 2.26 -1.86; O 116: -0.30 -2.47 -1.57; O 94: 2.45 0.20 -1.71; O 152: -2.57 -0.03 -1.70; O 111: -1.93 -2.13 1.96; In 21: 2.61 -1.38 1.82; O 89: 0.92 2.11 3.21; In 33: 1.70 -2.98 -0.84; In 43: -1.49 1.46 -2.86; O 127: 1.68 -0.81 3.63; O 145: -1.81 1.29 3.62; O 117: 1.92 3.20 0.20; In 45: -0.29 -3.38 2.34; In 4: 0.88 3.84 2.04; In 39: -3.31 -0.68 2.77", "about_this_form": ["The film doesn't go back once this defect is undone, so its changes include a lasting rearrangement."], "nuclei": [{"nucleus": "²H of atom 173", "is": "an H on metal", "neighbours_(and_how_many_O_each_metal_has)": "In at 1.86 Å (4 O), In at 1.90 Å (5 O); nearest O at 2.69 and 2.78 Å", "C_Q_MHz": {"r²SCAN": 0.077, "LAK": 0.08, "HSE06": 0.08}, "η": {"r²SCAN": 0.01, "LAK": 0.01, "HSE06": 0.02}}, {"nucleus": "¹⁷O of atom 88", "is": "the most changed O within 4 Å", "neighbours_(and_how_many_O_each_metal_has)": "Ga at 1.79 Å (4 O), In at 2.08 Å (5 O), In at 2.17 Å (6 O)", "from_the_defect_Å": 2.7, "in_the_perfect_film": "Ga at 1.84 Å (5 O), In at 2.06 Å (6 O), In at 2.17 Å (6 O)", "moved_from_there_Å": 0.53, "in_the_perfect_film_in_r²SCAN": {"C_Q_MHz": -3.92, "η": 0.72}, "C_Q_MHz": {"r²SCAN": -3.85, "LAK": -3.66, "HSE06": -4.0}, "η": {"r²SCAN": 0.66, "LAK": 0.59, "HSE06": 0.68}}, {"nucleus": "¹¹⁵In of atom 29", "is": "the nearest metal to an H on metal", "neighbours": "O at 2.05, 2.15, 2.17 and 2.30 Å; H at 1.86 Å; nearest metal Zn at 3.42 Å", "from_the_defect_Å": 1.86, "in_the_perfect_film": "O at 2.05, 2.07, 2.09, 2.21 and 2.31 Å; nearest metal Ga at 3.26 Å", "moved_from_there_Å": 0.14, "in_the_perfect_film_in_r²SCAN": {"C_Q_MHz": -176, "η": 0.62}, "C_Q_MHz": {"r²SCAN": -253, "LAK": -251, "HSE06": -263}, "η": {"r²SCAN": 0.64, "LAK": 0.64, "HSE06": 0.66}}], "other_atoms_within_4_Å": {"columns": "the atom (and its neighbours), its distance from the defect in Å, C_Q in MHz in the perfect film in r²SCAN, the same here in r²SCAN, LAK and HSE06, and η here in r²SCAN", "rows": ["In 5 (5 O and 1 H, was 6 O) 1.90 -186 -159 -159 -163 0.77", "O 134 (In3Ga) 2.54 -1.94 2.21 2.07 2.34 0.49", "O 125 (In3) 2.69 4.41 3.44 3.13 3.69 0.65", "Ga 56 (4 O, was 5 O) 2.87 16.7 -25.0 -25.2 -26.2 0.86", "O 105 (In3Zn) 2.91 2.75 2.78 2.69 2.91 0.46", "O 155 (In3, was In4) 2.93 3.14 3.89 3.65 4.07 0.28", "O 116 (In4) 2.94 -1.97 -2.02 -2.02 -2.09 0.80", "O 94 (In2Ga) 3.00 4.50 4.84 4.43 5.16 0.53", "O 152 (In3Ga, was In2Ga) 3.08 4.49 -3.38 -3.27 -3.44 0.82", "O 111 (In4) 3.27 2.30 2.63 2.40 2.77 0.58", "In 21 (5 O) 3.29 100 119 118 125 0.80", "O 89 (In2Ga, was In2Ga2) 3.30 2.46 4.87 4.46 5.12 0.21", "In 33 (5 O) 3.53 267 255 251 268 0.71", "In 43 (6 O) 3.54 240 217 215 230 0.92", "O 127 (In2Ga) 3.56 4.70 4.73 4.37 4.95 0.81", "O 145 (InGa2Zn) 3.60 4.73 4.63 4.27 4.82 0.36", "O 117 (In3) 3.61 5.63 5.49 5.09 5.83 0.38", "In 45 (5 O) 3.95 -172 -195 -193 -206 0.55", "In 4 (6 O) 3.98 -224 244 242 255 0.80", "In 39 (6 O) 3.99 157 121 121 127 0.81"]}, "run_times": ["r²SCAN ground state, with core levels and field gradients, in VASP, 2 runs (174 atoms): 610 to 924 s each on 16 vCPUs (AMD EPYC).", "LAK ground state, with core levels and field gradients, in VASP (174 atoms): 961 s on 16 vCPUs (AMD EPYC).", "HSE06 ground state, with core levels and field gradients, in VASP (174 atoms): 3,560 s on 16 vCPUs (AMD EPYC)."]}